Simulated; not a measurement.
{"formula": "ScPdSn4", "space_group": "I4/mcm", "property": "electric field gradients and quadrupole couplings", "method": {"name": "r²SCAN", "program": "our DFT code", "known_error": "In our tests on 74 crystals, 83 quadrupole couplings of various elements lay typically 10% from the measured ones, and within 25% four times in five, though small ones can be far off."}, "notes": ["The gradients are for atoms at rest. Vzz is the tensor's principal value of largest size. A coupling is the size of eQVzz/h, for the isotope's tabulated quadrupole moment Q (Stone, IAEA, INDC(NDS)-0833, 2021).", "Spin–orbit coupling is left out, which can move the gradients at and beside Sn. In our tests it moved some heavy elements' by next to nothing, and Bi's in Bi₂Se₃ by over half.", "The gradient at Pd is what is left of large parts that cancel. In our repeats of gradients over 0.3 × 10²¹ V/m² that passed our other checks, our DFT code's and VASP's sizes differed by over a quarter at 3 of 36 sites of Pd and 12 of 55 of Pt.", "The remaining notes are on the crystal's structure and ground state.", "r²SCAN puts grey tin, the reference for Sn, about 0.1 eV per atom too far below white tin, the metal (against the real difference in Mehl et al., arXiv:2010.07168). So a metal's formation energy can be about 0.1 eV too high for each Sn atom, as our fit to measured intermetallics also finds, with a wide scatter. That changes its energy above the hull only where elemental Sn is a competing phase."], "caution": "Some of these results are doubtful; see the notes after them.", "structure": {"cell": {"a": 6.507, "c": 13.215}, "sites": [["Sc", "4a", 0, 0, 0.25], ["Pd", "4c", 0, 0, 0], ["Sn", "16l", 0.1618, 0.6618, 0.1106]], "relaxed_in": "r²SCAN", "starting_structure": "a calculated one from the Alexandria database"}, "values": {"sites": {"Sc": {"Vzz_1e21_V_per_m2": -2.26, "asymmetry": 0.0, "Vzz_axis": "along c (towards a neighbouring Pd)", "isotope": "45Sc", "quadrupole_coupling_size_MHz": 12.0, "highest_NQR_line_MHz": 2.58}, "Pd": {"Vzz_1e21_V_per_m2": -1.36, "asymmetry": 0.0, "isotope": "105Pd", "quadrupole_coupling_size_MHz": 21.6, "highest_NQR_line_MHz": 6.49}, "Sn": {"Vzz_1e21_V_per_m2": -8.84, "asymmetry": 1.0}}}, "ground_state": {"method": "r²SCAN", "program": "our DFT code", "energy_above_hull_meV_per_atom": 102, "magnetic_order": "none"}, "notes_on_the_results": {"notes": ["At Pd and Sn, a coarser mesh of k-points may change the gradient by up to a quarter, or by 0.04 × 10²¹ V/m² where it is small.", "Where the asymmetry is near 1, Vzz's sign and axis say little."]}, "run_times": {"this_property": ["Our DFT code, r²SCAN single point with electric field gradients (12 atoms, 800 k-points): 19 s on 16 vCPUs (Intel Xeon).", "Our DFT code, r²SCAN single point with electric field gradients (12 atoms, 392 k-points): 55 s on 4 vCPUs (Intel Xeon).", "Together these used 8.7 vCPU-minutes."]}}